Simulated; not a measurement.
{"subject": "A step of wet etching: the Ge–O bond of Ge(OH)₃–OSiH₃, attacked in water by H₃PO₄, with no further water molecules", "context": "The cluster is a free molecule that stands for one site of SiGe's oxide, with no lattice to hold it. The etchant is met in hot phosphoric acid. Clusters and etchants are crossed systematically, so this needn't be a workable etch, and one step's rate isn't a film's etch rate.", "cluster_smiles": "[OH][Ge:1]([OH])([OH])[O:2][SiH3]", "etchant_smiles": "[OH:3]P(O)(O)=O", "numbered_atoms": "1 is the centre, 2 leaves it, and 3 or an atom like it attacks. Protons on N, O, S and halogens are free to move, so the names are of the starting forms.", "total_charge": 0, "method": {"search": "A learned potential (OrbMol-v2), with a correction for the solvent that we fitted to DFT, searched at random for the complexes, intermediates and saddles, with protons passing directly or by way of the other molecules. It kept only paths on which the named etchant breaks the named bond, though a water may bind the centre too, and which leave the cluster's other bonds whole. So an attack by another of the molecules, on another bond or on a capping group may be faster. Most of that search ran on a quicker network that we taught to copy the potential, which then refined the lowest. All structures are closed shells, so no path by way of radicals, or of the solid's own electrons and holes, was searched.", "structures_and_vibrations": "B3LYP-D4 in PySCF, in a C-PCM continuum of water with SMD's radii (but at least 2 Å for metals), then converged the lowest candidates, followed each saddle downhill to both its ends by relaxations in short steps, and gave the vibrations, by differences of its forces. Its basis is def2-SVP on H to F, and def2-TZVP on heavier atoms without the main groups' f functions, with diffuse functions on N, chalcogens and halogens. Every structure, vibration and energy here is from DFT or beyond. ", "energies": "Final energies are single points by PySCF, in the def2-TZVPD basis with density fitting, in SMD's continuum of water at 25 °C, with SMD18's radii for Br and I and at least 2 Å for each metal. Elements past Kr have def2's scalar-relativistic core potentials, and there is no other relativity, no spin–orbit coupling and no counterpoise correction. The second continuum is C-PCM, with 1.2 times the van der Waals radii (1.32 Å for H, and at least 2.4 Å for metals) and no surface tensions. The values in a vacuum are on the same structures. There most ions with two or more negative charges don't bind their last electrons, which only the basis holds in. CCSD(T) is a composite estimate of its basis limit in a vacuum, with ωB97M-V's solvation energy added: Hartree–Fock in quadruple zeta, MP2's correlation extrapolated from triple and quadruple zeta (both by PySCF), and Psi4's DLPNO-CCSD(T) less its local MP2 in triple zeta, with its normal cut-offs, but for a tight one on pairs and looser ones on triples. The bases are jun-cc-pV(n+d)Z for H, B to F and Al to Cl, cc-pwCVnZ for the d block, and aug-cc-pwCVnZ less its highest diffuse shell for the heavier p block, with core potentials from Cu on. The d block's outer cores and the heavier p block's d shells are correlated, and other cores are frozen. On 14 small reactions of ours, the local approximation was 0.014 eV (0.6% of their mean size) from canonical CCSD(T) on average, and at most 0.04 eV (3%), and bound every complex a little too weakly.", "charges_and_bond_orders": "Charges, Wiberg's bond orders (both in intrinsic atomic orbitals) and frontier levels are ωB97M-V's in SMD. Atoms are numbered by their lines in that point's own structure, and angles are in degrees.", "free_energies": "A free energy adds to each method's energy the zero-point and thermal terms of a rigid rotor and harmonic oscillator, with Grimme's free-rotor entropy for soft modes, at 1 mol/L. Each state is the lowest arrangement that was found for it, with no symmetry number or entropy of conformers, so values are for one bond. Changes of conformer and of hydrogen bonds, the moves of protons away from an intermediate's centre or within the reactants' and products' complexes, and a metal's uptake of water are all taken to be fast.", "barriers_and_rates": "The barrier is the largest rise in free energy along the path, from the separate reactants, their complex, or any intermediate that is reached before that rise's top. B3LYP-D4, with estimated thermal terms, judges which minima off the path are so reached. But where such a minimum seemed deep enough to raise the barrier, and its way in lay within about 30 kJ/mol of that top, ωB97M-V at 25 °C settles it for all methods. Every method's barrier is along the path that is lowest by ωB97M-V, which needn't be its own lowest. Rates are Eyring's, with no tunnelling or recrossing. The continuum is that of pure water at 25 °C at every temperature, which is a rough stand-in for a hot or concentrated bath, and its own entropy is counted in the energy. Bringing molecules together costs a gas's entropy here, so a barrier from the separate reactants probably grows too fast with temperature, by roughly 15 kJ/mol in 100 K, and these rates give no reliable activation energy."}, "known_errors": "These calculations missed their check against measurements, in every method. On 31 measured rates of molecules in water, ωB97M-V's barriers are 13 kJ/mol (17%) off on average, which is over a hundredfold in rate. It orders 49 of 53 clearly different pairs of molecules' rates rightly, but its differences are about as far off as the measured ones are large. Against 19 etch rates of Si, Ge and their compounds, each taken as one site's barrier, it's 27 kJ/mol (30%) off, and orders only 16 of 21 clear pairs rightly, so it doesn't predict selectivities. Its 22 activation energies are 30 kJ/mol (51%) too low on average. No molecule tested an oxidation, fluoride's attack on Si, or any bond of Si or Ge but Si–O, and nothing tested HfO₂, ZrO₂, a low-k film or any III–V compound but AlN. In our own tests, three new searches in place of the one, with an earlier and less thorough way of following them up, moved 102 barriers by 4 kJ/mol (6%) on average, 13 of them by over 10, and by at most 26. Converging and vibrating the structures again in a triple-zeta basis on every atom moved 21 smaller cases' barriers by 1.2 kJ/mol (1.4%) on average, and by at most 4. The forces leave out the grid's response. Adding it, on a finer grid, moved 34 structures' free energies by 0.3 kJ/mol on average (0.4% of a typical barrier), and by at most 3.", "separate_reactants": {"about": "The zero of every level is the cluster alone at 1 mol/L, and the etchant together with its waters at 1 mol/L, each in the continuum.", "cluster": {"centre": "Ge2", "centre's_charge": 1.8, "centre's_neighbours": [{"atoms": "Ge2–O5", "group": "O(Si), which leaves", "length_ang": 1.762, "bond_order": 0.74, "charge": -0.98, "hydrogen_bonds_accepted": 0}, {"atoms": "Ge2–O1", "group": "OH", "length_ang": 1.772, "bond_order": 0.78, "charge": -0.86, "hydrogen_bonds_accepted": 0, "angle_from_the_leaving_atom": 102}, {"atoms": "Ge2–O3", "group": "OH", "length_ang": 1.771, "bond_order": 0.78, "charge": -0.87, "hydrogen_bonds_accepted": 0, "angle_from_the_leaving_atom": 113}, {"atoms": "Ge2–O4", "group": "OH", "length_ang": 1.771, "bond_order": 0.78, "charge": -0.87, "hydrogen_bonds_accepted": 0, "angle_from_the_leaving_atom": 112}], "highest_filled_eV": -11.138, "lowest_empty_eV": 0.47, "imaginary_modes_counted_as_real_per_cm": ["2i"]}, "etchant_with_its_waters": {"molecules": "H₃PO₄", "highest_filled_eV": -11.412}}, "mechanism": "associative: the centre takes a new group, and the bond breaks afterwards", "lowest_path_found": [{"point": "the reactants' complex", "molecules": "GeSiH₆O₄ + H₃PO₄", "free_energy_at_25_C_kJ_per_mol": {"ωB97M-V": 14.4, "PBE0-D3(BJ)": 8.5, "r²SCAN-D4": 10.3, "LC-ωPBE-D3(BJ)": 14.3, "ωB97M-V in C-PCM": 25.6}, "energy_without_thermal_terms_by_ωB97M-V_kJ_per_mol": -48.2, "centre": "Ge2", "centre's_charge": 1.81, "centre's_neighbours": [{"atoms": "Ge2–O5", "group": "O(Si), which leaves", "length_ang": 1.774, "bond_order": 0.72, "charge": -0.96, "hydrogen_bonds_accepted": 1}, {"atoms": "Ge2–O1", "group": "OH", "length_ang": 1.778, "bond_order": 0.76, "charge": -0.82, "hydrogen_bonds_accepted": 1, "angle_from_the_leaving_atom": 108}, {"atoms": "Ge2–O3", "group": "OH", "length_ang": 1.758, "bond_order": 0.83, "charge": -0.84, "hydrogen_bonds_accepted": 0, "angle_from_the_leaving_atom": 106}, {"atoms": "Ge2–O4", "group": "OH", "length_ang": 1.778, "bond_order": 0.76, "charge": -0.82, "hydrogen_bonds_accepted": 1, "angle_from_the_leaving_atom": 108}]}, {"point": "saddle 1", "what": "Between the two ends of its descents, Ge2–O11 forms and H18 moves from O7 to O5.", "unstable_mode_per_cm": "436i", "that_mode_mostly_changes": ["O7–H18", "O5–H18"], "free_energy_at_25_C_kJ_per_mol": {"ωB97M-V": 44.2, "PBE0-D3(BJ)": 42.0, "r²SCAN-D4": 33.7, "LC-ωPBE-D3(BJ)": 45.1, "ωB97M-V in C-PCM": 33.0}, "energy_without_thermal_terms_by_ωB97M-V_kJ_per_mol": -14.0, "centre": "Ge2", "centre's_charge": 1.75, "centre's_neighbours": [{"atoms": "Ge2–O5", "group": "OH(Si), which leaves", "length_ang": 1.903, "bond_order": 0.51, "charge": -0.85, "hydrogen_bonds_accepted": 0}, {"atoms": "Ge2–O1", "group": "OH", "length_ang": 1.822, "bond_order": 0.67, "charge": -0.88, "hydrogen_bonds_accepted": 0, "angle_from_the_leaving_atom": 89}, {"atoms": "Ge2–O3", "group": "OH", "length_ang": 1.8, "bond_order": 0.72, "charge": -0.85, "hydrogen_bonds_accepted": 1, "angle_from_the_leaving_atom": 111}, {"atoms": "Ge2–O4", "group": "OH", "length_ang": 1.782, "bond_order": 0.78, "charge": -0.86, "hydrogen_bonds_accepted": 0, "angle_from_the_leaving_atom": 121}, {"atoms": "Ge2–O11", "group": "O(P)", "length_ang": 1.997, "bond_order": 0.43, "charge": -0.97, "hydrogen_bonds_accepted": 0, "angle_from_the_leaving_atom": 85}], "other_changing_bonds": [{"atoms": "O5–H18", "length_ang": 1.139, "bond_order": 0.48}, {"atoms": "O7–H18", "length_ang": 1.304, "bond_order": 0.33}]}, {"point": "intermediate 1", "what": "an adduct", "molecules": "GeSiH₉PO₈", "free_energy_at_25_C_kJ_per_mol": {"ωB97M-V": 29.5, "PBE0-D3(BJ)": 33.6, "r²SCAN-D4": 29.3, "LC-ωPBE-D3(BJ)": 33.1, "ωB97M-V in C-PCM": 29.2}, "energy_without_thermal_terms_by_ωB97M-V_kJ_per_mol": -32.5, "centre": "Ge2", "centre's_charge": 1.76, "centre's_neighbours": [{"atoms": "Ge2–O5", "group": "OH(Si), which leaves", "length_ang": 2.15, "bond_order": 0.29, "charge": -0.81, "hydrogen_bonds_accepted": 0}, {"atoms": "Ge2–O1", "group": "OH", "length_ang": 1.79, "bond_order": 0.73, "charge": -0.83, "hydrogen_bonds_accepted": 1, "angle_from_the_leaving_atom": 87}, {"atoms": "Ge2–O3", "group": "OH", "length_ang": 1.772, "bond_order": 0.79, "charge": -0.86, "hydrogen_bonds_accepted": 0, "angle_from_the_leaving_atom": 89}, {"atoms": "Ge2–O4", "group": "OH", "length_ang": 1.777, "bond_order": 0.76, "charge": -0.85, "hydrogen_bonds_accepted": 0, "angle_from_the_leaving_atom": 80}, {"atoms": "Ge2–O11", "group": "O(P)", "length_ang": 1.872, "bond_order": 0.55, "charge": -0.95, "hydrogen_bonds_accepted": 0, "angle_from_the_leaving_atom": 179}]}, {"point": "saddle 2", "what": "Between the two ends of its descents, Ge2–O5 breaks.", "unstable_mode_per_cm": "47i", "that_mode_mostly_changes": ["Ge2–O5"], "free_energy_at_25_C_kJ_per_mol": {"ωB97M-V": 36.1, "PBE0-D3(BJ)": 37.2, "r²SCAN-D4": 35.8, "LC-ωPBE-D3(BJ)": 38.0, "ωB97M-V in C-PCM": 36.7}, "energy_without_thermal_terms_by_ωB97M-V_kJ_per_mol": -20.4, "centre": "Ge2", "centre's_charge": 1.79, "centre's_neighbours": [{"atoms": "Ge2–O5", "group": "OH(Si), which leaves", "length_ang": 2.656, "bond_order": 0.1, "charge": -0.87, "hydrogen_bonds_accepted": 0}, {"atoms": "Ge2–O1", "group": "OH", "length_ang": 1.762, "bond_order": 0.81, "charge": -0.85, "hydrogen_bonds_accepted": 0, "angle_from_the_leaving_atom": 76}, {"atoms": "Ge2–O3", "group": "OH", "length_ang": 1.792, "bond_order": 0.73, "charge": -0.84, "hydrogen_bonds_accepted": 1, "angle_from_the_leaving_atom": 174}, {"atoms": "Ge2–O4", "group": "OH", "length_ang": 1.76, "bond_order": 0.82, "charge": -0.85, "hydrogen_bonds_accepted": 0, "angle_from_the_leaving_atom": 74}, {"atoms": "Ge2–O11", "group": "O(P)", "length_ang": 1.81, "bond_order": 0.63, "charge": -0.93, "hydrogen_bonds_accepted": 0, "angle_from_the_leaving_atom": 76}]}, {"point": "the products' complex", "molecules": "GeH₅PO₇ + SiH₄O", "free_energy_at_25_C_kJ_per_mol": {"ωB97M-V": 19.2, "PBE0-D3(BJ)": 12.3, "r²SCAN-D4": 14.6, "LC-ωPBE-D3(BJ)": 17.0, "ωB97M-V in C-PCM": 29.8}, "energy_without_thermal_terms_by_ωB97M-V_kJ_per_mol": -37.5, "centre": "Ge2", "centre's_charge": 1.83, "centre's_neighbours": [{"atoms": "Ge2–O5", "group": "OH(Si), which leaves", "length_ang": 3.669, "bond_order": 0, "charge": -0.88, "hydrogen_bonds_accepted": 1}, {"atoms": "Ge2–O1", "group": "OH", "length_ang": 1.779, "bond_order": 0.75, "charge": -0.82, "hydrogen_bonds_accepted": 1}, {"atoms": "Ge2–O3", "group": "OH", "length_ang": 1.755, "bond_order": 0.83, "charge": -0.85, "hydrogen_bonds_accepted": 0}, {"atoms": "Ge2–O4", "group": "OH", "length_ang": 1.759, "bond_order": 0.81, "charge": -0.85, "hydrogen_bonds_accepted": 0}, {"atoms": "Ge2–O9", "group": "O(P)", "length_ang": 1.793, "bond_order": 0.66, "charge": -0.94, "hydrogen_bonds_accepted": 0}]}], "barrier": {"at_25_C_kJ_per_mol": {"ωB97M-V": 44.2, "PBE0-D3(BJ)": 42.0, "r²SCAN-D4": 35.8, "LC-ωPBE-D3(BJ)": 45.1, "ωB97M-V in C-PCM": 36.7}, "range_over_the_methods_kJ_per_mol": 9.3, "that_range_as_percent_of_ωB97M-V's_barrier": 21, "by_ωB97M-V_it_runs": "from the separate reactants to saddle 1", "its_parts_by_ωB97M-V_kJ_per_mol": {"energy_in_a_vacuum": -87.9, "the_continuum": 73.9, "zero_point_energy": 0.8, "thermal_enthalpy": -3.3, "minus_T_times_entropy": 60.6}, "the_same_rise_by_the_structures'_B3LYP-D4_kJ_per_mol": 42.2}, "rates": [{"celsius": 25, "barrier_by_ωB97M-V_kJ_per_mol": 44.2, "log10_of_the_rate_per_second_with_1_mol_per_L_of_etchant": {"ωB97M-V": 5.1, "PBE0-D3(BJ)": 5.4, "r²SCAN-D4": 6.5, "LC-ωPBE-D3(BJ)": 4.9, "ωB97M-V in C-PCM": 6.4}, "log10_of_the_dilute_rate_constant_from_the_separate_reactants_by_ωB97M-V_L_per_mol_s": 5.1}, {"celsius": 80, "barrier_by_ωB97M-V_kJ_per_mol": 55.4, "log10_of_the_rate_per_second_with_1_mol_per_L_of_etchant": {"ωB97M-V": 4.7, "PBE0-D3(BJ)": 5.0, "r²SCAN-D4": 6.1, "LC-ωPBE-D3(BJ)": 4.5, "ωB97M-V in C-PCM": 6.0}}, {"celsius": 160, "barrier_by_ωB97M-V_kJ_per_mol": 71.6, "log10_of_the_rate_per_second_with_1_mol_per_L_of_etchant": {"ωB97M-V": 4.3, "PBE0-D3(BJ)": 4.6, "r²SCAN-D4": 5.6, "LC-ωPBE-D3(BJ)": 4.2, "ωB97M-V in C-PCM": 5.6}}], "another_path": {"mechanism": "associative: the centre takes a new group, and the bond breaks afterwards", "points": ["the reactants' complex", {"point": "saddle 3", "what": "Between the two ends of its descents, Ge2–O11 forms.", "unstable_mode_per_cm": "86i", "that_mode_mostly_changes": ["Ge2–O11"], "free_energy_at_25_C_kJ_per_mol": {"ωB97M-V": 21.8, "PBE0-D3(BJ)": 23.9, "r²SCAN-D4": 18.3, "LC-ωPBE-D3(BJ)": 26.6, "ωB97M-V in C-PCM": 10.0}, "energy_without_thermal_terms_by_ωB97M-V_kJ_per_mol": -40.3, "centre": "Ge2", "centre's_charge": 1.76, "centre's_neighbours": [{"atoms": "Ge2–O5", "group": "O(Si), which leaves", "length_ang": 1.787, "bond_order": 0.7, "charge": -0.99, "hydrogen_bonds_accepted": 0}, {"atoms": "Ge2–O1", "group": "OH", "length_ang": 1.797, "bond_order": 0.72, "charge": -0.83, "hydrogen_bonds_accepted": 1, "angle_from_the_leaving_atom": 101}, {"atoms": "Ge2–O3", "group": "OH", "length_ang": 1.796, "bond_order": 0.72, "charge": -0.83, "hydrogen_bonds_accepted": 1, "angle_from_the_leaving_atom": 101}, {"atoms": "Ge2–O4", "group": "OH", "length_ang": 1.769, "bond_order": 0.79, "charge": -0.85, "hydrogen_bonds_accepted": 0, "angle_from_the_leaving_atom": 101}, {"atoms": "Ge2–O11", "group": "O(P)", "length_ang": 2.414, "bond_order": 0.18, "charge": -1.01, "hydrogen_bonds_accepted": 0, "angle_from_the_leaving_atom": 179}]}, {"point": "intermediate 2", "what": "an adduct", "molecules": "GeSiH₉PO₈", "free_energy_at_25_C_kJ_per_mol": {"ωB97M-V": 19.1, "PBE0-D3(BJ)": 21.5, "r²SCAN-D4": 14.2, "LC-ωPBE-D3(BJ)": 24.0, "ωB97M-V in C-PCM": 5.8}, "energy_without_thermal_terms_by_ωB97M-V_kJ_per_mol": -44.2, "centre": "Ge2", "centre's_charge": 1.74, "centre's_neighbours": [{"atoms": "Ge2–O5", "group": "O(Si), which leaves", "length_ang": 1.811, "bond_order": 0.66, "charge": -1.0, "hydrogen_bonds_accepted": 0}, {"atoms": "Ge2–O1", "group": "OH", "length_ang": 1.808, "bond_order": 0.7, "charge": -0.84, "hydrogen_bonds_accepted": 1, "angle_from_the_leaving_atom": 97}, {"atoms": "Ge2–O3", "group": "OH", "length_ang": 1.808, "bond_order": 0.7, "charge": -0.84, "hydrogen_bonds_accepted": 1, "angle_from_the_leaving_atom": 97}, {"atoms": "Ge2–O4", "group": "OH", "length_ang": 1.779, "bond_order": 0.77, "charge": -0.86, "hydrogen_bonds_accepted": 0, "angle_from_the_leaving_atom": 97}, {"atoms": "Ge2–O11", "group": "O(P)", "length_ang": 2.157, "bond_order": 0.31, "charge": -0.98, "hydrogen_bonds_accepted": 0, "angle_from_the_leaving_atom": 179}]}, {"point": "saddle 4", "what": "Between the two ends of its descents, H18 moves from O7 to O5.", "unstable_mode_per_cm": "430i", "that_mode_mostly_changes": ["O7–H18", "O5–H18"], "free_energy_at_25_C_kJ_per_mol": {"ωB97M-V": 49.6, "PBE0-D3(BJ)": 47.9, "r²SCAN-D4": 39.3, "LC-ωPBE-D3(BJ)": 51.1, "ωB97M-V in C-PCM": 41.0}, "energy_without_thermal_terms_by_ωB97M-V_kJ_per_mol": -9.9, "centre": "Ge2", "centre's_charge": 1.74, "centre's_neighbours": [{"atoms": "Ge2–O5", "group": "OH(Si), which leaves", "length_ang": 1.903, "bond_order": 0.51, "charge": -0.85, "hydrogen_bonds_accepted": 0}, {"atoms": "Ge2–O1", "group": "OH", "length_ang": 1.829, "bond_order": 0.67, "charge": -0.88, "hydrogen_bonds_accepted": 0, "angle_from_the_leaving_atom": 86}, {"atoms": "Ge2–O3", "group": "OH", "length_ang": 1.786, "bond_order": 0.77, "charge": -0.86, "hydrogen_bonds_accepted": 0, "angle_from_the_leaving_atom": 122}, {"atoms": "Ge2–O4", "group": "OH", "length_ang": 1.806, "bond_order": 0.72, "charge": -0.85, "hydrogen_bonds_accepted": 1, "angle_from_the_leaving_atom": 113}, {"atoms": "Ge2–O11", "group": "O(P)", "length_ang": 1.977, "bond_order": 0.45, "charge": -0.96, "hydrogen_bonds_accepted": 0, "angle_from_the_leaving_atom": 85}], "other_changing_bonds": [{"atoms": "O5–H18", "length_ang": 1.138, "bond_order": 0.48}, {"atoms": "O7–H18", "length_ang": 1.307, "bond_order": 0.33}]}, "intermediate 1", "saddle 2", "the products' complex"], "barrier_at_25_C_kJ_per_mol": {"ωB97M-V": 49.6, "PBE0-D3(BJ)": 47.9, "r²SCAN-D4": 39.3, "LC-ωPBE-D3(BJ)": 51.1, "ωB97M-V in C-PCM": 41.0}}, "net_reaction": {"about": "That bond's reaction with the neutral reagent, between separate molecules in the continuum with no explicit water, each at 1 mol/L but for water, which is pure. Against eight measured equilibria, ωB97M-V's net reactions are 28 kJ/mol (109%) too favourable for the four in which HF replaces a borate's OH, and 6 (47%) off on average for the rest.", "smiles": "O=P(O)(O)O + [OH][Ge]([OH])([OH])[O][SiH3] >> O=P(O)(O)[O][Ge]([OH])([OH])[OH] + O[SiH3]", "free_energy_at_25_C_kJ_per_mol": {"ωB97M-V": 6.5, "PBE0-D3(BJ)": 6.0, "r²SCAN-D4": 6.7, "LC-ωPBE-D3(BJ)": 7.1, "CCSD(T)": 7.7, "ωB97M-V in C-PCM": 9.4}, "energy_without_thermal_terms_by_ωB97M-V_kJ_per_mol": -1.8}, "other_saddles_or_held_points": {"about": "These are the structures' own B3LYP-D4 energies, with no thermal terms, above the reactants' complex. None is on the paths above.", "list": [{"between": ["the reactants' complex", "the products' complex"], "is_a_saddle": true, "energy_kJ_per_mol": 61.1, "changing_bonds_ang": ["Ge–O 2.03", "Ge–O 1.89", "O–H 1.02", "O–H 1.55"]}]}, "starts_in_the_search": 11220, "series": ["Ge–OSiH₃, with OH or F on the centre, in which what changes is the number of F groups on the centre", "Ge(OH)₃–OSiH₃ with each etchant"], "structures_ang": {"the separate cluster": ["O 1.865 -1.162 -1.121", "Ge 0.266 -0.451 -0.840", "O -0.191 0.815 -1.991", "O -1.086 -1.580 -1.021", "O 0.420 0.152 0.808", "Si -0.483 0.978 1.921", "H 1.944 -1.561 -2.004", "H 0.478 1.516 -2.065", "H -0.996 -2.368 -0.460", "H -0.630 2.396 1.510", "H 0.240 0.899 3.210", "H -1.827 0.366 2.054"], "the reactants' complex": ["O -1.604 0.198 -1.294", "Ge -0.161 1.134 -0.848", "O 0.487 2.251 -2.041", "O -0.739 1.812 0.690", "O 1.143 -0.011 -0.479", "Si 2.718 -0.213 -1.000", "O -1.483 -0.138 2.468", "P -1.365 -1.606 1.898", "O -2.263 -1.679 0.600", "O 0.138 -1.815 1.443", "O -1.764 -2.612 2.893", "H -1.547 -0.207 -2.177", "H -0.157 2.912 -2.349", "H -0.104 2.420 1.106", "H 3.501 1.011 -0.714", "H 2.733 -0.490 -2.455", "H 3.252 -1.365 -0.244", "H -1.226 0.606 1.856", "H -2.067 -1.018 -0.120", "H 0.506 -1.192 0.768"], "saddle 1": ["O -2.102 1.467 0.437", "Ge -0.456 0.755 0.760", "O 0.512 1.999 -0.110", "O -0.668 0.620 2.524", "O -0.888 -0.688 -0.404", "Si -2.413 -0.994 -1.094", "O 1.277 -1.489 -1.143", "P 2.126 -0.663 -0.201", "O 2.757 0.612 -0.886", "O 3.347 -1.540 0.240", "O 1.285 -0.196 0.991", "H -2.651 1.489 1.236", "H -0.060 2.669 -0.520", "H 0.105 0.204 2.940", "H -2.773 0.068 -2.053", "H -3.409 -1.143 -0.019", "H -2.209 -2.277 -1.803", "H 0.051 -1.175 -0.827", "H 2.123 1.371 -0.817", "H 4.046 -1.088 0.748"], "intermediate 1": ["O 0.774 -0.091 -1.422", "Ge 0.283 -0.546 0.238", "O 1.139 -1.879 1.031", "O -0.716 0.569 1.195", "O 1.810 0.791 0.947", "Si 1.632 2.157 1.954", "O -2.808 -2.861 -1.830", "P -2.027 -1.634 -1.580", "O -2.932 -0.359 -1.248", "O -1.159 -1.254 -2.852", "O -1.073 -1.688 -0.363", "H 1.303 0.722 -1.471", "H -0.384 -0.685 -2.601", "H -1.663 0.378 1.093", "H 3.005 2.682 2.121", "H 0.769 3.141 1.277", "H 1.071 1.720 3.245", "H 1.904 -1.571 1.542", "H -3.633 -0.181 -1.898", "H 2.705 0.590 0.621"], "saddle 2": ["O 2.323 -0.866 0.782", "Ge 1.318 0.124 -0.273", "O 1.861 -0.096 -1.967", "O 1.274 1.865 -0.022", "O 0.255 0.482 2.134", "Si -1.312 0.013 2.495", "O -2.356 -1.830 -1.339", "P -1.347 -0.786 -1.563", "O -2.072 0.619 -1.713", "O -0.490 -1.018 -2.868", "O -0.318 -0.641 -0.383", "H 3.025 -1.308 0.274", "H 0.443 -0.675 -2.795", "H 0.929 2.047 0.872", "H -1.622 0.412 3.889", "H -2.184 0.730 1.545", "H -1.474 -1.453 2.360", "H 2.289 0.690 -2.347", "H -1.491 1.384 -1.873", "H 0.948 0.307 2.790"], "the products' complex": ["O 2.009 0.311 0.159", "Ge 1.340 -1.320 0.392", "O 2.464 -2.511 1.024", "O 0.701 -2.072 -1.064", "O -0.033 1.993 -0.381", "Si -0.669 2.002 -1.925", "O -1.325 1.077 1.691", "P -1.396 -0.484 1.719", "O 0.073 -1.047 1.632", "O -2.084 -0.823 0.327", "O -2.091 -0.994 2.913", "H 2.768 0.331 -0.449", "H 2.913 -2.222 1.836", "H 0.147 -1.470 -1.589", "H -0.636 0.631 -2.493", "H 0.108 2.916 -2.796", "H -2.061 2.480 -1.787", "H -0.853 1.486 0.895", "H 0.809 1.489 -0.235", "H -2.185 -1.772 0.132"], "saddle 3": ["O 1.402 0.563 0.479", "Ge -0.309 0.021 0.567", "O -0.624 -1.496 -0.341", "O -1.568 1.264 0.563", "O -0.414 -0.549 2.258", "Si -1.296 -0.149 3.591", "O 0.529 -1.390 -2.748", "P 0.824 0.144 -2.591", "O 0.883 0.598 -4.088", "O 2.277 0.351 -2.025", "O -0.184 0.807 -1.712", "H 1.889 0.290 1.275", "H -0.629 -2.260 0.261", "H -1.635 1.680 -0.312", "H -2.745 -0.366 3.355", "H -0.842 -1.025 4.697", "H -1.079 1.271 3.966", "H 0.076 -1.709 -1.916", "H 1.225 1.496 -4.250", "H 2.220 0.458 -1.031"], "intermediate 2": ["O 1.443 0.557 0.479", "Ge -0.294 0.052 0.459", "O -0.617 -1.531 -0.353", "O -1.581 1.273 0.583", "O -0.386 -0.538 2.169", "Si -1.271 -0.131 3.490", "O 0.532 -1.412 -2.733", "P 0.831 0.110 -2.535", "O 0.801 0.643 -4.001", "O 2.292 0.322 -2.006", "O -0.156 0.730 -1.585", "H 1.869 0.280 1.308", "H -0.625 -2.254 0.296", "H -1.711 1.735 -0.261", "H -2.723 -0.351 3.264", "H -0.825 -0.996 4.611", "H -1.063 1.290 3.869", "H 0.078 -1.754 -1.905", "H 1.149 1.543 -4.143", "H 2.258 0.432 -1.007"], "saddle 4": ["O -2.039 1.366 0.412", "Ge -0.383 0.684 0.781", "O -0.525 0.458 2.547", "O 0.625 1.981 0.032", "O -0.832 -0.704 -0.441", "Si -2.362 -1.081 -1.083", "O 1.332 -1.467 -1.223", "P 2.176 -0.703 -0.225", "O 2.824 0.604 -0.827", "O 3.382 -1.615 0.186", "O 1.321 -0.298 0.981", "H -2.344 2.014 1.066", "H -1.391 0.767 2.862", "H 0.069 2.652 -0.396", "H -2.809 -0.027 -2.013", "H -3.310 -1.291 0.025", "H -2.118 -2.343 -1.817", "H 0.105 -1.167 -0.890", "H 2.198 1.365 -0.702", "H 4.079 -1.198 0.724"]}, "run_times": ["search by a learned potential (OrbMol-v2) plus a model of solvation, 3 runs (12 to 20 atoms): 72 to 988 s each on 16 vCPUs (AMD EPYC, Intel Xeon).", "convergence of saddles, with the descents to their ends, by B3LYP-D4 in C-PCM water, in PySCF, 5 runs (20 atoms): 414 to 841 s each on 8 vCPUs (AMD EPYC).", "relaxation of the lowest candidates by B3LYP-D4 in C-PCM water, in PySCF, 5 runs (14 to 20 atoms): 247 to 654 s each on 8 vCPUs (AMD EPYC, Intel Xeon).", "vibrations by B3LYP-D4 in C-PCM water, in PySCF, 9 runs (14 to 20 atoms): 235 to 603 s each on 16 vCPUs (AMD EPYC, Intel Xeon).", "def2-TZVPD single points in PySCF, in four functionals in SMD water, and in ωB97M-V also in C-PCM and a vacuum, 13 runs (6 to 20 atoms): 39 to 1,017 s each on 4 vCPUs (AMD EPYC, Intel Xeon).", "relaxation of the lowest candidates by B3LYP-D4 in C-PCM water, in PySCF, 3 runs (6 to 12 atoms): 17 to 307 s each on 4 vCPUs (AMD EPYC, Intel Xeon).", "vibrations by B3LYP-D4 in C-PCM water, in PySCF, 3 runs (6 to 12 atoms): 21 to 275 s each on 4 vCPUs (AMD EPYC).", "search by a learned potential (OrbMol-v2) plus a model of solvation, 2 runs (6 to 8 atoms): 18 to 161 s each on 4 vCPUs (AMD EPYC)."]}